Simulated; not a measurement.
{"material": "amorphous Si₀.₆Ca₀.₄O₁.₁₆N₀.₂₉ on SiGe", "family": "amorphous insulators on silicon, germanium and other cubic channels", "design": {"channel": "SiGe", "host": "Si", "guest": "Ca", "share": 0.4, "nitrogen": 0.2}, "what": "one cell of amorphous Si₀.₆Ca₀.₄O₁.₁₆N₀.₂₉", "formula": "Ca19N14O56Si29", "method": "Quenched from the melt with the learned potential PET-MAD, which also gave the vibrations, and relaxed with its cell in r²SCAN (our DFT code). The gap with vibrations is from one snapshot, so its difference from the gap at rest is noisy. A gap is at Γ. It passes over one filled level for every 20 anions, and up to as many empty ones that are spread over fewer than ten atoms. The optical permittivity is from r²SCAN in VASP.", "check_against_measurements": {"summary": "This method failed its check, against internal photoemission from one group on 12 channels and photoemission from seven groups on silicon. Between channels, a change in the insulator's conduction edge over the channel's valence edge was 0.68 eV off (root mean square), where 0.5 was allowed and predicting no change gives 0.70. A change of insulator was 0.69 eV off for electrons, against 0.64, and 0.87 for holes, against 0.92. Without silica, both were about twice as far off as predicting no change. Against internal photoemission, the conduction edges of insulators other than silica lay 0.5 eV too low on silicon, on average, and 0.5 eV too high on germanium. Barriers for holes were 0.7 eV too high on average, and Al₂O₃'s and HfO₂'s on silicon 0.9 to 2.3 eV too high. Nine of the alloy channels weren't compared, SiGe among them. The channel's gap, which the barrier for electrons subtracts, is unchecked, as are the density, the permittivity and the bonds.", "properties": {}}, "caveats": ["By our own rule, a cell is partly crystallised if its cations' strongest Bragg peak is over half a perfect crystal's. Glassy ones have 0.15 to 0.4 of it, and some lie between.", "The hybrid's gaps of these glasses can miss those of real films by about 2 eV either way. Silica's is 9.9 eV against a measured 8.9 (Afanas'ev and Stesmans, 2000)."], "quench_ps": 13.8, "partly_crystallised": false, "density_g_cm3": 2.436, "optical_permittivity_zz": 2.569, "gap_ev": {"r2scan": 3.561, "hse06": 4.312, "dielectric_dependent_pbe0": 6.207, "dielectric_dependent_pbe0_with_vibrations": 6.142}, "cations": {"Ca": {"anions_around": 5.474, "median_bond_angstrom": 2.404}, "Si": {"anions_around": 4.034, "median_bond_angstrom": 1.661}}, "largest_force_left_ev_angstrom": 0.049, "structure_from_learned_potential": {"lattice_angstrom": [[12.3, 0.0, 0.0], [0.0, 12.3, 0.0], [0.0, 0.0, 12.3]], "sites_fractional": [["O", 0.6547, 0.7569, 0.3785], ["Ca", 0.0361, 0.4062, 0.4635], ["Si", 0.6906, 0.8711, 0.6711], ["Ca", 0.8841, 0.981, 0.7749], ["Si", 0.0704, 0.8912, 0.9156], ["O", 0.6844, 0.7483, 0.603], ["O", 0.522, 0.5499, 0.9397], ["O", 0.4963, 0.345, 0.9105], ["O", 0.8317, 0.2421, 0.6285], ["Si", 0.0273, 0.7482, 0.7252], ["N", 0.4725, 0.7121, 0.6765], ["Si", 0.0095, 0.2552, 0.2239], ["O", 0.2013, 0.4175, 0.7917], ["N", 0.4746, 0.9793, 0.1215], ["Si", 0.5737, 0.2815, 0.8246], ["Ca", 0.2846, 0.7365, 0.7452], ["O", 0.5998, 0.1682, 0.1442], ["Ca", 0.9162, 0.9941, 0.0884], ["N", 0.3306, 0.357, 0.6242], ["Si", 0.0419, 0.8415, 0.5516], ["O", 0.5528, 0.9356, 0.3291], ["N", 0.0289, 0.1496, 0.1361], ["N", 0.4015, 0.5141, 0.785], ["O", 0.6765, 0.2497, 0.9068], ["O", 0.2557, 0.7733, 0.3996], ["N", 0.8442, 0.3702, 0.4384], ["Si", 0.1452, 0.0831, 0.1705], ["O", 0.1175, 0.9474, 0.5422], ["Si", 0.2987, 0.2549, 0.5439], ["N", 0.1024, 0.7258, 0.6093], ["O", 0.5517, 0.5689, 0.535], ["O", 0.3459, 0.9335, 0.302], ["Si", 0.2185, 0.364, 0.9138], ["O", 0.7723, 0.4537, 0.6351], ["O", 0.8343, 0.1065, 0.9767], ["O", 0.1105, 0.8178, 0.8076], ["O", 0.7659, 0.9475, 0.5926], ["O", 0.5469, 0.3002, 0.3079], ["Ca", 0.1834, 0.4599, 0.119], ["Si", 0.4581, 0.9922, 0.2551], ["O", 0.113, 0.9537, 0.1779], ["O", 0.9903, 0.097, 0.6744], ["Si", 0.2131, 0.2633, 0.3107], ["Si", 0.1333, 0.5908, 0.5731], ["Si", 0.1461, 0.8259, 0.1348], ["Si", 0.9577, 0.2253, 0.6761], ["Ca", 0.2969, 0.9516, 0.4923], ["Ca", 0.0218, 0.1987, 0.943], ["Si", 0.7757, 0.3417, 0.5529], ["O", 0.7504, 0.8448, 0.7849], ["O", 0.7856, 0.493, 0.8531], ["O", 0.1335, 0.5714, 0.4409], ["O", 0.3164, 0.0228, 0.8921], ["Ca", 0.5166, 0.3867, 0.5751], ["O", 0.1012, 0.375, 0.9746], ["N", 0.2681, 0.7745, 0.1705], ["Si", 0.8485, 0.2883, 0.3324], ["Ca", 0.3782, 0.6478, 0.4969], ["O", 0.7424, 0.2181, 0.295], ["O", 0.2419, 0.1007, 0.0829], ["O", 0.433, 0.1592, 0.0021], ["O", 0.7347, 0.0821, 0.7889], ["Ca", 0.795, 0.6897, 0.849], ["Ca", 0.6734, 0.1182, 0.6224], ["O", 0.9015, 0.3334, 0.2138], ["Ca", 0.6659, 0.4258, 0.9933], ["Si", 0.4881, 0.6289, 0.8127], ["N", 0.6277, 0.5991, 0.7517], ["O", 0.046, 0.7529, 0.1711], ["O", 0.9466, 0.8695, 0.9509], ["O", 0.5298, 0.1887, 0.7481], ["Si", 0.2963, 0.4641, 0.7014], ["O", 0.975, 0.8139, 0.4433], ["Si", 0.4246, 0.4594, 0.9131], ["O", 0.0367, 0.279, 0.5874], ["Si", 0.5301, 0.0896, 0.0644], ["Ca", 0.4814, 0.0241, 0.8052], ["N", 0.3124, 0.4332, 0.9867], ["Si", 0.4619, 0.8495, 0.6375], ["Si", 0.6433, 0.2689, 0.2206], ["O", 0.443, 0.1122, 0.3063], ["O", 0.6574, 0.2874, 0.538], ["Si", 0.7067, 0.4815, 0.748], ["O", 0.4264, 0.7282, 0.8816], ["Ca", 0.3706, 0.8452, 0.0166], ["Ca", 0.0735, 0.1271, 0.498], ["O", 0.9609, 0.2043, 0.3457], ["Ca", 0.9973, 0.4614, 0.7834], ["N", 0.3404, 0.9025, 0.6687], ["Ca", 0.7923, 0.8185, 0.4647], ["O", 0.2576, 0.1341, 0.5799], ["O", 0.0769, 0.0183, 0.8845], ["O", 0.9641, 0.2807, 0.7947], ["O", 0.9587, 0.8473, 0.6626], ["Si", 0.4388, 0.237, 0.3395], ["O", 0.2418, 0.2277, 0.908], ["O", 0.4708, 0.8272, 0.4964], ["Si", 0.7219, 0.1219, 0.911], ["O", 0.415, 0.2441, 0.4695], ["O", 0.1891, 0.1296, 0.2909], ["O", 0.2051, 0.2802, 0.4429], ["N", 0.5675, 0.9286, 0.6746], ["Si", 0.5895, 0.6538, 0.627], ["O", 0.675, 0.3725, 0.1533], ["N", 0.1194, 0.3367, 0.247], ["Ca", 0.1978, 0.0253, 0.7284], ["O", 0.6148, 0.0551, 0.9641], ["O", 0.4463, 0.7444, 0.3094], ["Ca", 0.0896, 0.7136, 0.3429], ["O", 0.163, 0.8484, 0.0024], ["O", 0.963, 0.6579, 0.7901], ["O", 0.3364, 0.2937, 0.2759], ["Si", 0.3078, 0.1275, 0.9708], ["O", 0.6198, 0.3804, 0.7496], ["Si", 0.5413, 0.8131, 0.379], ["Si", 0.3247, 0.8003, 0.2905], ["O", 0.0404, 0.5108, 0.6182], ["N", 0.2568, 0.5764, 0.6319]]}, "structure_after_r2scan": {"lattice_angstrom": [[12.37, -0.072, -0.07], [-0.072, 11.894, -0.241], [-0.07, -0.241, 12.364]], "sites_fractional": [["O", 0.6542, 0.7502, 0.3735], ["Ca", 0.0348, 0.4015, 0.4626], ["Si", 0.6916, 0.8659, 0.6712], ["Ca", 0.884, 0.9837, 0.7671], ["Si", 0.065, 0.8865, 0.9198], ["O", 0.6801, 0.7398, 0.5998], ["O", 0.5198, 0.5652, 0.9436], ["O", 0.4943, 0.352, 0.9198], ["O", 0.8401, 0.2358, 0.6249], ["Si", 0.032, 0.7535, 0.7172], ["N", 0.4677, 0.7103, 0.6679], ["Si", 0.0118, 0.2626, 0.2272], ["O", 0.1991, 0.4214, 0.7963], ["N", 0.4728, 0.975, 0.1161], ["Si", 0.5724, 0.2837, 0.8363], ["Ca", 0.2888, 0.7435, 0.7403], ["O", 0.5922, 0.1745, 0.1405], ["Ca", 0.9199, 0.9945, 0.0796], ["N", 0.3318, 0.3496, 0.6335], ["Si", 0.043, 0.8376, 0.5432], ["O", 0.5525, 0.9305, 0.321], ["N", 0.0297, 0.1516, 0.1385], ["N", 0.4, 0.5162, 0.7903], ["O", 0.6721, 0.2533, 0.9205], ["O", 0.2572, 0.7649, 0.3932], ["N", 0.8413, 0.3738, 0.4454], ["Si", 0.1448, 0.082, 0.1678], ["O", 0.1178, 0.9466, 0.5312], ["Si", 0.2987, 0.2544, 0.54], ["N", 0.1104, 0.7293, 0.6055], ["O", 0.5473, 0.5535, 0.5342], ["O", 0.3465, 0.9266, 0.2936], ["Si", 0.2159, 0.3731, 0.9192], ["O", 0.7766, 0.4541, 0.6487], ["O", 0.8289, 0.1107, 0.985], ["O", 0.1092, 0.8378, 0.7997], ["O", 0.7677, 0.9416, 0.5937], ["O", 0.5504, 0.3058, 0.3123], ["Ca", 0.1824, 0.4838, 0.1227], ["Si", 0.458, 0.9879, 0.2495], ["O", 0.1138, 0.9464, 0.1736], ["O", 0.0026, 0.0929, 0.6782], ["Si", 0.2164, 0.2712, 0.3093], ["Si", 0.1377, 0.5885, 0.5719], ["Si", 0.1434, 0.8118, 0.1306], ["Si", 0.9646, 0.2236, 0.6761], ["Ca", 0.2984, 0.9494, 0.484], ["Ca", 0.0111, 0.2105, 0.9509], ["Si", 0.7784, 0.34, 0.5594], ["O", 0.7561, 0.8414, 0.7818], ["O", 0.7842, 0.5111, 0.865], ["O", 0.1416, 0.5633, 0.4409], ["O", 0.2981, 0.0192, 0.884], ["Ca", 0.5172, 0.376, 0.5944], ["O", 0.1003, 0.3889, 0.9796], ["N", 0.2635, 0.7562, 0.1662], ["Si", 0.8477, 0.2939, 0.3339], ["Ca", 0.3769, 0.6343, 0.494], ["O", 0.7435, 0.221, 0.2878], ["O", 0.2415, 0.0982, 0.082], ["O", 0.4284, 0.1518, 0.9932], ["O", 0.7392, 0.088, 0.7925], ["Ca", 0.8221, 0.7081, 0.8732], ["Ca", 0.6708, 0.1129, 0.6283], ["O", 0.9051, 0.3443, 0.2216], ["Ca", 0.6634, 0.4438, 0.0027], ["Si", 0.4897, 0.6333, 0.8126], ["N", 0.6203, 0.6001, 0.7516], ["O", 0.0457, 0.7331, 0.1643], ["O", 0.9438, 0.8453, 0.9483], ["O", 0.5272, 0.1884, 0.7551], ["Si", 0.2952, 0.4629, 0.7069], ["O", 0.9753, 0.8001, 0.4364], ["Si", 0.4226, 0.4692, 0.9192], ["O", 0.0436, 0.2778, 0.5897], ["Si", 0.5264, 0.0876, 0.0593], ["Ca", 0.469, 0.0188, 0.8043], ["N", 0.3106, 0.4482, 0.9912], ["Si", 0.4644, 0.8504, 0.6294], ["Si", 0.6422, 0.2759, 0.2204], ["O", 0.4437, 0.1123, 0.3029], ["O", 0.6602, 0.2826, 0.547], ["Si", 0.7085, 0.489, 0.7583], ["O", 0.4305, 0.743, 0.8742], ["Ca", 0.3651, 0.8375, 0.0169], ["Ca", 0.0762, 0.1258, 0.488], ["O", 0.9632, 0.2117, 0.3469], ["Ca", 0.0026, 0.4672, 0.779], ["N", 0.3451, 0.9091, 0.6604], ["Ca", 0.7939, 0.7963, 0.4683], ["O", 0.2555, 0.1291, 0.5653], ["O", 0.0552, 0.0208, 0.9183], ["O", 0.9662, 0.2839, 0.795], ["O", 0.9587, 0.8459, 0.6514], ["Si", 0.4414, 0.2417, 0.3394], ["O", 0.2369, 0.2326, 0.9133], ["O", 0.4728, 0.826, 0.4893], ["Si", 0.7192, 0.1227, 0.9159], ["O", 0.4154, 0.2471, 0.4685], ["O", 0.1909, 0.1322, 0.2882], ["O", 0.2079, 0.288, 0.4418], ["N", 0.5709, 0.9283, 0.6759], ["Si", 0.584, 0.6463, 0.6258], ["O", 0.6736, 0.3841, 0.1587], ["N", 0.1232, 0.3468, 0.2485], ["Ca", 0.1948, 0.0278, 0.7175], ["O", 0.6118, 0.051, 0.9608], ["O", 0.4456, 0.7328, 0.3022], ["Ca", 0.0906, 0.6985, 0.3364], ["O", 0.158, 0.8329, 0.9987], ["O", 0.9739, 0.6622, 0.7857], ["O", 0.3402, 0.3012, 0.278], ["Si", 0.2995, 0.1262, 0.9683], ["O", 0.6262, 0.3803, 0.7643], ["Si", 0.5411, 0.8067, 0.3728], ["Si", 0.3246, 0.7885, 0.2846], ["O", 0.0397, 0.5128, 0.6139], ["N", 0.2573, 0.5733, 0.6346]]}, "run_times": ["r²SCAN and HSE06 on the channel's crystal in our DFT code (8 atoms): 40 s on 16 vCPUs (AMD EPYC).", "melt, quench and vibrations of the glass with PET-MAD, 6 runs (118 atoms): 1,782 to 1,885 s each on 4 vCPUs (AMD EPYC).", "r²SCAN relaxation of the glass in our DFT code, 6 runs (118 atoms): 143 to 249 s each on 16 vCPUs (AMD EPYC, Intel Xeon).", "levels of the glass in our DFT code, once with HSE06 and twice with dielectric-dependent PBE0, 6 runs (118 atoms): 214 to 504 s each on 16 vCPUs (AMD EPYC, Intel Xeon).", "melt and quench of the insulator on the channel with PET-MAD, 10 runs (238 atoms): 566 to 3,839 s each on 16 vCPUs (AMD EPYC, Intel Xeon).", "r²SCAN relaxation of the stack in our DFT code, 10 runs (238 atoms): 177 to 350 s each on 16 vCPUs (AMD EPYC, Intel Xeon)."]}